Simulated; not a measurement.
{"material": "amorphous SiO₂/largely crystalline HfO₂ with an oxide layer of 75% Te and 25% Dy", "family": "dipole layers between amorphous silica and largely crystalline hafnia", "design": {"dopant": "Te", "codopant": "Dy", "share": 25}, "added_cations_1e14_per_cm2": {"Dy": 1.81, "Te": 5.44}, "method": "Learned potentials made this structure. NEP89 quenched the two films, and PET-MAD relaxed them, and then, with every mass set to 25 u, melted the middle of the stack at 5000 K, held it at 3200 K for 4.5 ps, cooled it to 1400 K in 9 ps and then to 100 K, and relaxed it. r²SCAN in our DFT code at 500 eV (PAW, Γ point, dipole correction) then relaxed it for up to 12 steps, towards 0.12 eV/Å. Atoms tagged 0 stayed where the potentials put them, and those tagged 2 moved as one body. The undoped stacks' and crystalline oxides' values were calculated beforehand in our DFT code, with the same PAW files. A threshold shift is the vacuum step of a blank, which is the same stack with a layer of HfO₂, less this stack's. The learned potential is poor for open 4f shells, so it melted Y in place of Dy, and only the DFT relaxation tells the two apart. There Dy is trivalent, with its 4f electrons held in the core, so their levels are left out of the gap.", "check_against_measurements": "This method missed its check: for six elements, differences between mean shifts were 0.32 V off, where 0.25 was allowed and predicting no change gives 0.44. That supports a large change's direction, and not its size. The other quantities are unchecked. Measured with Dy alone, in other stacks: about −0.25 V from a 1 nm cap, of which an unknown share reached the interface (Van Elshocht et al., Journal of Vacuum Science and Technology B 27, 209, 2009). No measured shift was compared for Te.", "limits": "There is no silicon channel, gate metal or fixed charge, and the layer was put at the interface by hand. The potentials have no explicit long-range electrostatics. PET-MAD's energies favour large dipoles more than r²SCAN's do, so it probably exaggerates differences between layers. The slab's free faces can set its gap. The melt's height is fixed by an assumed volume for each oxide, which the added thickness mostly repeats.", "note": "This is one small glass. Its step scatters from glass to glass by 0.6 to 1.2 V, depending on the layer, so only the mean of many is a prediction. A state's shares are as our DFT code divides it among the atoms, and another division would give other shares.", "caution": "Some of these results are doubtful; see the notes after them.", "zero_of_the_shifts": "The blank only adds HfO₂ to HfO₂, which should shift nothing, yet its vacuum step lies 0.26 ± 0.05 V from that of the stack with no layer, for an unknown cause. So the zero of these shifts is unsure by about that much, and those from the blank were mostly more negative than the measured ones.", "threshold_shift_of_all_cells_V": {"mean": -0.775, "standard_error": 0.076, "cells": 127, "mean_from_the_stack_with_no_layer": -0.503}, "r2SCAN": {"vacuum_step_hafnia_less_silica_eV": -0.522, "slab_gap_eV": 3.205, "highest_filled_state_shares": {"Si": 0.0, "O": 0.95, "Hf": 0.05, "Te": 0.0, "Dy": 0.0}, "lowest_empty_state_shares": {"Si": 0.01, "O": 0.47, "Hf": 0.03, "Te": 0.45, "Dy": 0.04}, "threshold_shift_V": -0.986, "largest_force_left_eV_per_angstrom": 0.071, "dopants": {"Dy": {"effective_coordination_number": 4.58, "oxygen_bond_angstrom": 2.216, "share_of_its_oxygens_on_Si": 0.3, "share_of_its_oxygens_on_Hf": 0.5}, "Te": {"effective_coordination_number": 3.18, "oxygen_bond_angstrom": 1.921, "share_of_its_oxygens_on_Si": 0.17, "share_of_its_oxygens_on_Hf": 0.56}}, "Si_O_Si_bridges": 45, "oxygens_on_one_Si": 6, "O_O_bonds": 0}, "structure_from_the_learned_potentials": {"cell_angstrom": [10.5, 10.5, 30.0], "elements": "Si O O O O O O Si O Si O O Si O Si Si O O O O O O O Si O Si Si Si O Si O O Si O Si O O O Si Si O O O O O O Si Si O O O O O O Si Si O O O O O Si Si O O O O Si O Si O Si O Hf Hf O Hf Hf Hf O O Hf Hf O O Hf Hf O Hf O O O O O O O Hf O Hf Hf O O O Hf O O O O O O Hf O O Hf O O O Hf O O O Hf O O O Hf O Hf O O O O O O O Hf Hf O Hf Hf O O O O O O O O O Te O O O Te Dy O O O Te Dy O Te Te O O Te O", "tags": "00010101010100010110011010101001110000010110100111100011001011001011111012222121222122121121212221111221221122111111122222211221112121211221211111111111111111111111111", "positions_angstrom": [[4.192, 7.309, 6.35], [10.113, 2.678, 7.026], [5.676, 0.878, 5.228], [4.017, 3.296, 9.906], [7.445, 2.252, 6.734], [4.346, 4.733, 12.16], [2.158, 2.069, 6.505], [4.904, 5.986, 13.044], [2.629, 6.923, 6.122], [3.903, 8.431, 11.38], [1.363, 6.406, 8.451], [2.47, 5.303, 10.494], [7.486, 5.762, 8.684], [6.693, 7.176, 8.571], [5.198, 10.013, 6.047], [8.22, 0.321, 9.88], [8.448, 8.192, 6.484], [7.537, 5.284, 10.208], [6.53, 6.007, 12.671], [10.499, 6.681, 6.083], [5.989, 3.708, 5.36], [2.017, 2.348, 11.175], [2.54, 7.946, 10.564], [3.377, 1.341, 7.3], [10.181, 6.793, 13.53], [1.363, 6.176, 6.823], [9.609, 0.732, 12.53], [5.959, 2.256, 6.11], [6.858, 9.264, 12.823], [1.162, 3.162, 7.186], [6.44, 9.789, 7.068], [8.961, 4.932, 12.281], [1.639, 6.606, 10.059], [9.93, 9.998, 13.476], [8.837, 1.728, 7.331], [5.156, 6.067, 5.991], [8.263, 9.516, 8.887], [6.666, 4.734, 7.73], [5.213, 7.354, 9.188], [1.396, 2.899, 12.569], [4.788, 8.552, 5.444], [5.667, 1.259, 12.873], [4.868, 5.878, 9.815], [4.737, 2.256, 7.21], [6.77, 0.337, 10.666], [1.644, 3.34, 8.742], [6.424, 5.077, 6.136], [5.941, 10.329, 12.033], [9.414, 0.254, 10.991], [3.39, 0.032, 14.699], [0.163, 1.919, 12.811], [8.926, 6.031, 8.001], [8.643, 1.626, 8.938], [3.774, 10.405, 6.716], [6.882, 2.32, 13.093], [7.447, 4.944, 11.776], [4.245, 7.67, 7.948], [7.83, 5.786, 5.636], [5.154, 8.416, 10.334], [1.404, 4.589, 6.5], [0.958, 4.46, 12.646], [10.399, 5.7, 12.383], [8.938, 6.659, 6.49], [8.978, 0.225, 6.718], [4.156, 7.346, 12.564], [2.813, 1.052, 8.798], [0.294, 6.477, 10.971], [2.619, 2.455, 9.686], [4.305, 9.917, 11.921], [3.974, 4.772, 10.57], [6.823, 3.468, 11.959], [8.029, 9.513, 7.276], [6.226, 4.784, 18.645], [9.537, 1.504, 24.345], [4.29, 9.338, 23.244], [0.791, 7.899, 24.769], [6.038, 1.503, 24.346], [9.276, 10.128, 17.361], [9.537, 6.754, 24.344], [4.138, 9.472, 20.889], [2.539, 8.221, 22.952], [7.787, 9.341, 23.247], [2.539, 6.75, 24.341], [4.29, 4.595, 20.954], [0.785, 5.458, 24.711], [0.788, 4.087, 23.243], [9.514, 4.962, 20.664], [7.783, 5.46, 24.718], [0.207, 2.666, 18.546], [0.977, 9.45, 20.983], [7.79, 2.653, 24.771], [9.473, 8.315, 18.702], [6.039, 2.973, 22.956], [1.809, 1.518, 19.012], [7.79, 7.902, 24.772], [4.288, 7.899, 24.77], [7.787, 4.09, 23.246], [3.769, 4.668, 17.037], [7.658, 8.26, 19.637], [8.813, 0.972, 20.756], [7.15, 6.098, 16.104], [2.539, 2.971, 22.951], [4.286, 2.65, 24.77], [4.346, 8.297, 19.199], [7.784, 0.211, 24.72], [9.526, 0.251, 22.76], [6.224, 7.685, 18.076], [1.205, 6.629, 17.516], [0.791, 2.649, 24.769], [2.534, 0.246, 22.759], [2.373, 5.309, 20.591], [6.912, 2.919, 14.594], [4.701, 9.935, 17.948], [3.382, 2.746, 18.338], [9.815, 0.533, 19.138], [2.907, 6.972, 19.589], [3.691, 7.6, 16.745], [0.789, 9.337, 23.243], [9.537, 8.225, 22.956], [6.034, 0.25, 22.76], [0.785, 0.208, 24.713], [4.288, 4.088, 23.243], [2.535, 5.496, 22.758], [5.746, 7.38, 20.36], [0.535, 6.51, 20.475], [6.039, 6.751, 24.345], [6.032, 5.5, 22.758], [6.19, 5.41, 20.596], [9.598, 2.807, 20.165], [8.12, 6.428, 20.251], [4.289, 0.208, 24.715], [8.04, 3.428, 17.001], [6.04, 8.224, 22.956], [2.867, 1.793, 16.573], [9.526, 5.5, 22.759], [5.925, 0.885, 18.76], [0.877, 8.089, 19.367], [9.538, 2.975, 22.956], [2.539, 1.501, 24.343], [2.592, 0.182, 20.519], [4.288, 5.457, 24.714], [7.982, 9.519, 21.1], [7.687, 4.185, 21.202], [0.839, 4.165, 21.25], [7.064, 1.54, 20.207], [2.042, 4.035, 19.007], [7.979, 0.688, 15.951], [0.538, 4.038, 16.53], [4.577, 5.814, 14.629], [3.795, 1.816, 14.84], [4.18, 1.524, 19.747], [9.822, 4.757, 18.64], [8.263, 8.534, 16.006], [6.471, 7.855, 16.22], [2.629, 9.872, 16.745], [10.052, 1.629, 16.931], [5.41, 2.436, 17.572], [8.23, 1.458, 12.978], [6.237, 4.237, 16.861], [8.682, 8.383, 13.746], [2.449, 2.701, 13.815], [8.77, 2.325, 15.533], [2.987, 6.012, 15.991], [7.407, 9.996, 18.412], [0.575, 9.464, 16.873], [10.168, 5.625, 16.987], [2.455, 9.373, 18.915]]}, "structure_after_r2SCAN": {"cell_angstrom": [10.5, 10.5, 30.0], "elements": "Si O O O O O O Si O Si O O Si O Si Si O O O O O O O Si O Si Si Si O Si O O Si O Si O O O Si Si O O O O O O Si Si O O O O O O Si Si O O O O O Si Si O O O O Si O Si O Si O Hf Hf O Hf Hf Hf O O Hf Hf O O Hf Hf O Hf O O O O O O O Hf O Hf Hf O O O Hf O O O O O O Hf O O Hf O O O Hf O O O Hf O O O Hf O Hf O O O O O O O Hf Hf O Hf Hf O O O O O O O O O Te O O O Te Dy O O O Te Dy O Te Te O O Te O", "tags": "00010101010100010110011010101001110000010110100111100011001011001011111012222121222122121121212221111221221122111111122222211221112121211221211111111111111111111111111", "positions_angstrom": [[4.192, 7.309, 6.35], [10.113, 2.678, 7.026], [5.676, 0.878, 5.228], [4.02, 3.315, 9.876], [7.445, 2.252, 6.734], [4.327, 4.728, 12.154], [2.158, 2.069, 6.505], [4.876, 6.01, 13.008], [2.629, 6.923, 6.122], [3.876, 8.459, 11.34], [1.363, 6.406, 8.451], [2.478, 5.331, 10.484], [7.486, 5.762, 8.684], [6.693, 7.176, 8.571], [5.198, 10.013, 6.047], [8.202, 0.324, 9.867], [8.448, 8.192, 6.484], [7.586, 5.324, 10.204], [6.498, 6.024, 12.63], [10.499, 6.681, 6.083], [5.989, 3.708, 5.36], [2.043, 2.36, 11.168], [2.508, 7.979, 10.533], [3.377, 1.341, 7.3], [10.214, 6.839, 13.498], [1.363, 6.176, 6.823], [9.589, 0.761, 12.48], [5.959, 2.256, 6.11], [6.829, 9.284, 12.753], [1.162, 3.162, 7.186], [6.44, 9.789, 7.068], [8.935, 4.978, 12.312], [1.63, 6.622, 10.053], [9.908, 10.047, 13.449], [8.837, 1.728, 7.331], [5.156, 6.067, 5.991], [8.263, 9.516, 8.887], [6.666, 4.734, 7.73], [5.213, 7.354, 9.188], [1.379, 2.926, 12.536], [4.788, 8.552, 5.444], [5.648, 1.292, 12.795], [4.887, 5.884, 9.827], [4.737, 2.256, 7.21], [6.739, 0.359, 10.612], [1.644, 3.34, 8.742], [6.424, 5.077, 6.136], [5.907, 10.354, 11.981], [9.4, 0.219, 10.962], [3.443, 0.147, 14.599], [0.134, 1.954, 12.725], [8.926, 6.031, 8.001], [8.643, 1.626, 8.938], [3.774, 10.405, 6.716], [6.859, 2.356, 12.985], [7.436, 4.968, 11.76], [4.245, 7.67, 7.948], [7.83, 5.786, 5.636], [5.134, 8.443, 10.302], [1.404, 4.589, 6.5], [0.937, 4.482, 12.6], [10.389, 5.724, 12.366], [8.938, 6.659, 6.49], [8.978, 0.225, 6.718], [4.128, 7.359, 12.5], [2.813, 1.052, 8.798], [0.272, 6.48, 10.941], [2.631, 2.461, 9.68], [4.271, 9.944, 11.876], [3.973, 4.781, 10.564], [6.807, 3.488, 11.834], [8.029, 9.513, 7.276], [6.202, 4.917, 18.426], [9.458, 1.564, 24.123], [4.21, 9.397, 23.022], [0.711, 7.958, 24.547], [5.959, 1.562, 24.124], [9.233, 10.244, 17.18], [9.458, 6.813, 24.122], [4.078, 9.538, 20.685], [2.46, 8.28, 22.73], [7.708, 9.4, 23.026], [2.459, 6.81, 24.119], [4.203, 4.651, 20.682], [0.706, 5.517, 24.489], [0.709, 4.146, 23.021], [9.423, 5.051, 20.458], [7.704, 5.52, 24.496], [0.19, 2.784, 18.411], [0.901, 9.538, 20.796], [7.71, 2.712, 24.55], [9.413, 8.381, 18.478], [5.959, 3.032, 22.734], [1.782, 1.648, 18.898], [7.71, 7.961, 24.55], [4.208, 7.958, 24.548], [7.707, 4.15, 23.024], [3.732, 4.8, 16.959], [7.589, 8.334, 19.414], [8.765, 1.03, 20.554], [7.076, 6.217, 15.891], [2.459, 3.03, 22.729], [4.207, 2.709, 24.548], [4.268, 8.367, 18.985], [7.704, 0.27, 24.498], [9.447, 0.31, 22.539], [6.158, 7.793, 17.844], [1.14, 6.737, 17.316], [0.711, 2.708, 24.547], [2.454, 0.306, 22.537], [2.28, 5.407, 20.388], [6.89, 3.012, 14.452], [4.635, 10.033, 17.772], [3.366, 2.873, 18.237], [9.803, 0.596, 18.958], [2.805, 7.08, 19.411], [3.608, 7.706, 16.63], [0.709, 9.396, 23.022], [9.458, 8.284, 22.734], [5.954, 0.309, 22.538], [0.706, 0.267, 24.491], [4.209, 4.147, 23.021], [2.456, 5.556, 22.537], [5.669, 7.455, 20.131], [0.456, 6.606, 20.295], [5.959, 6.81, 24.123], [5.953, 5.559, 22.536], [6.113, 5.495, 20.39], [9.513, 2.883, 19.958], [8.046, 6.513, 20.049], [4.209, 0.267, 24.494], [8.008, 3.607, 16.802], [5.96, 8.283, 22.735], [2.845, 1.892, 16.475], [9.446, 5.56, 22.537], [5.876, 0.972, 18.579], [0.804, 8.195, 19.209], [9.458, 3.034, 22.734], [2.459, 1.56, 24.121], [2.547, 0.265, 20.333], [4.208, 5.516, 24.492], [7.91, 9.585, 20.88], [7.602, 4.263, 20.977], [0.76, 4.235, 21.024], [7.029, 1.622, 20.002], [1.954, 4.147, 18.788], [7.949, 0.852, 15.821], [0.477, 4.221, 16.254], [4.535, 5.89, 14.582], [3.798, 1.926, 14.782], [4.154, 1.597, 19.593], [9.792, 4.864, 18.433], [8.181, 8.639, 15.816], [6.394, 7.963, 16.004], [2.583, 9.951, 16.568], [10.012, 1.787, 16.785], [5.379, 2.551, 17.411], [8.205, 1.496, 12.871], [6.19, 4.353, 16.66], [8.674, 8.414, 13.648], [2.396, 2.73, 13.795], [8.766, 2.473, 15.396], [2.902, 6.106, 15.911], [7.358, 10.082, 18.213], [0.509, 9.586, 16.655], [10.093, 5.752, 16.792], [2.378, 9.477, 18.726]]}, "notes_on_the_results": {"known_limit": "Where our DFT code holds a lanthanide's 4f shell in the core, it uses pslibrary's PAW files with an added f projector. That projector was set by agreement with VASP, so a repeat in VASP isn't wholly independent. "}, "run_times": ["melt and quench of 2 cells with the learned potential PET-MAD, 64 runs (167 atoms): 2,079 to 9,464 s each on 4 vCPUs (AMD EPYC, Intel Xeon).", "r²SCAN relaxation in our DFT code, 127 runs (167 atoms): 166 to 764 s each on 16 vCPUs (AMD EPYC, Intel Xeon).", "HSE06 single point in our DFT code, 4 runs (167 atoms): 463 to 773 s each on 16 vCPUs (AMD EPYC)."]}